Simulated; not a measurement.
{"formula": "V3Rh2Pt3", "space_group": "Immm", "property": "Bader charges", "method": {"name": "r²SCAN, with Bader's analysis of the density", "program": "our DFT code", "known_error": "In our tests on over 100 crystals, our DFT code's and VASP's mean charges of an element differed by 0.01 e in the median, and by about 0.3 e at most, in perchlorates, where our DFT code's match a calculation with all the electrons."}, "notes": ["Sites are numbered by element in the order of the structure's list, and are given only where an element's atoms differ by 0.05 e or more.", "A Bader charge is not an oxidation state: in a salt it's usually smaller, and in an alloy it also counts how the atoms share the space.", "Our own script averages the atoms' charges, and gives any maximum of the density on a bond between two like atoms of a non-metal or metalloid to those atoms.", "Electrons between the atoms, as in an electride, count as an atom's unless the density has a maximum there.", "The values leave out spin–orbit coupling.", "The remaining notes are on the crystal's structure and ground state.", "r²SCAN can give a metal moments that are too large, or that the real one lacks, and can choose the wrong order.", "r²SCAN's large moments on V made several metals' volumes over 5% too large in our tests."], "values": {"mean_charges_e": {"V": 1.24, "Rh": -0.39, "Pt": -0.98}, "charges_of_unlike_sites_e": {"V1": 1.2, "V2": 1.26, "Pt1": -1.05, "Pt2": -0.94}, "mean_basin_volumes_Å3": {"V": 9.5, "Rh": 14.9, "Pt": 18.3}}, "structure": {"cell": {"a": 3.803, "b": 3.881, "c": 15.369}, "sites": [["V", "2a", 0, 0, 0], ["V", "4j", 0.5, 0, 0.365], ["Rh", "4i", 0, 0, 0.2527], ["Pt", "2c", 0.5, 0.5, 0], ["Pt", "4j", 0.5, 0, 0.1221]], "relaxed_in": "r²SCAN", "starting_structure": "a calculated one from the Alexandria database"}, "ground_state": {"method": "r²SCAN", "program": "our DFT code", "energy_above_hull_meV_per_atom": 34, "magnetic_order": "antiferromagnetic"}, "run_times": {"this_property": ["Our DFT code, r²SCAN single point with Bader charges (16 atoms, 400 k-points, spin-polarised): 3.7 min on 16 vCPUs (Intel Xeon)."]}}